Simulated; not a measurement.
{"formula": "Na3Ca2TeO6", "space_group": "C2/m", "property": "band gap", "method": {"name": "HSE06, without phonons or spin–orbit coupling", "program": "dft", "known_error": "We have no test on such magnets, and in our tests on 44 magnetic insulators of 3d metals HSE06 missed the measured gap by 0.7 eV on average."}, "notes": ["The least direct gap is taken within one spin.", "HSE06's band edges were sought on its k-mesh, at points where the ground state's bands lie at or near their edges, and where its own levels pointed to a narrower gap. So a place that symmetry doesn't fix is usually taken from those bands, and is only rough.", "HSE06 with spin–orbit coupling isn't set up here for magnets.", "Spin–orbit coupling, which is left out, may change this gap.", "Coordinates of k are in the reciprocal axes of the conventional cell.", "The remaining notes are on the crystal's structure and ground state.", "Without a U, r²SCAN can turn an insulating oxide or halide with moments into a metal.", "r²SCAN can give a metal moments that are too large, or that the real one lacks, and can choose the wrong order."], "caution": "The crystal's structure or ground state is in some doubt; see the notes after the results.", "values": {"band_gap_eV": 0.22, "gap_type": "between opposite spins", "valence_top_at": "near k = (0.37, 0.22, 0.28)", "conduction_bottom_at": "Γ", "least_direct_gap_eV": 3.54, "least_direct_gap_at": "Γ", "band_gap_with_spin_orbit_eV": null, "sizes_of_the_largest_moments_within_atomic_spheres_μB": {"Te": 0.13, "O": 0.12}}, "structure": {"cell": {"a": 5.793, "b": 10.04, "c": 5.816, "beta": 109.52}, "sites": [["Na", "2a", 0, 0, 0], ["Na", "4g", 0, 0.3388, 0], ["Ca", "4h", 0, 0.167, 0.5], ["Te", "2d", 0, 0.5, 0.5], ["O", "4i", 0.271, 0, 0.7105], ["O", "8j", 0.2214, 0.3504, 0.7168]], "relaxed_in": "r²SCAN", "starting_structure": "a calculated one from the Alexandria database"}, "ground_state": {"method": "r²SCAN", "program": "dft", "energy_above_hull_meV_per_atom": 90, "band_gap_eV": 0.0, "band_gap_with_spin_orbit_eV": 0.0, "magnetic_order": "ferromagnetic", "kind_of_order_is_decided_in_this_method": false}, "notes_on_the_results": {"notes": ["The valence top is in the majority spin, and the conduction bottom in the other.", "The remaining notes are on the crystal's structure and ground state.", "The magnetic order is undecided, since no order with opposed spins was tried.", "The ground state's Fermi level lies about 0.9 eV above a gap of about 1.9 eV, with 1 electron between them for every 12 atoms, and about 0.6 eV below a gap of about 2.4 eV, with 1 hole between them for every 12 atoms.", "By the formula's charges, its Te has a partly filled s shell, so in the real crystal those ions may split into two valences, and have no moments. In our tests the lowest forms of BaBiO₃, SrBiO₃ and BiO₂ had two Bi sites and no moments."]}, "run_times": {"this_property": ["HSE06 single point with band energies (12 atoms, 5×5×5 k-mesh, bands at 6 k-points, spin-polarised): 92 s on 16 vCPUs (Intel Xeon)."]}}